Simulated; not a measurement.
{"formula": "BaCa3Si10O6N12", "space_group": "P1", "property": "orbital make-up of the electronic states", "method": {"name": "r²SCAN, with Löwdin's projections of the states", "program": "our DFT code", "known_error": "In our tests on 61 crystals, our DFT code and VASP agreed within 0.05 eV on a centre and 1 point on a share nine times in ten, but another choice of orbitals often changes a share by 10 to 60% of itself, and typically moves a centre by 0.1 eV, or by 0.3 for an early metal's d and 0.7 for a metal's p."}, "notes": ["Our DFT code projects the states on free atoms' orbitals, made orthogonal by Löwdin's method, and our own script averages over energy, so counts and shares are approximate.", "A shell's centre is the mean energy of the middle 80% of its filled states, over all its element's atoms, and its marks are the means around their 10% and 90% points. Its count includes its share of the bonds, so a formally empty shell has one too.", "What a shell has below the lowest energy that is counted, as in the 2s bands of N, O and F, is left out, so its count can be short.", "Energies are from the valence-band top, and states are counted down to −12 eV, or −17 for Ba 5p. A shell may have gaps between its marks, so its centre is a mean and needn't be a level. Weight in a distant band can pull a mark far out, and the centre too.", "The shares of the highest filled and the lowest empty state are means over any states that are degenerate with them. Those within 0.3 eV can differ, since a flatter band nearby can outweigh that state.", "The rest of the states lies in shells that aren't named, such as most elements' outer s, or in no orbital, as between the atoms. Most metals' empty p shells aren't projected on, so their neighbours' counts and shares take in part of that weight.", "The empty d shells of Ba and Ca are projected on for the shares, and not for the counts.", "The d shells of Ba and Ca are wide enough to take in part of the neighbours' states, so their weight in the filled states can be too high.", "These states are calculated without spin–orbit coupling, which would split Ba 5p.", "The remaining notes are on the crystal's structure and ground state.", "The gap in r²SCAN is typically 20 to 30% too narrow, by our tests."], "values": {"filled_shells": {"Ba 5p": {"electrons_per_atom": 6.0, "centre_eV": -11.61, "lower_mark_eV": -11.8, "upper_mark_eV": -11.0}, "Si 3p": {"electrons_per_atom": 1.1, "centre_eV": -5.17, "lower_mark_eV": -7.9, "upper_mark_eV": -2.6}, "O 2p": {"electrons_per_atom": 5.3, "centre_eV": -3.59, "lower_mark_eV": -5.8, "upper_mark_eV": -1.8}, "N 2p": {"electrons_per_atom": 4.6, "centre_eV": -3.77, "lower_mark_eV": -7.9, "upper_mark_eV": -0.8}}, "shares_within_0.3_eV_of_the_valence_band_top_percent": {"N 2p": 87, "O 2p": 5, "Si 3p": 3, "Ba 5d": 1, "the rest": 4}, "shares_within_0.3_eV_of_the_conduction_band_bottom_percent": {"Ca 3d": 66, "O 2p": 2, "Si 3p": 1, "N 2p": 1, "the rest": 29}, "shares_of_the_highest_filled_state_percent": {"N 2p": 90, "O 2p": 5, "Si 3p": 1, "the rest": 3}, "shares_of_the_lowest_empty_state_percent": {"Ca 3d": 61, "O 2p": 1, "Si 3p": 1, "N 2p": 1, "the rest": 36}}, "structure": {"cell": {"a": 4.841, "b": 7.093, "c": 12.474, "alpha": 73.11, "beta": 84.8, "gamma": 70.55}, "sites": [["Ba", "1a", 0.0068, 0.0006, 0.0006], ["Ca", "1a", 0.242, 0.5839, 0.5282], ["Ca", "1a", 0.5961, 0.9045, 0.5269], ["Ca", "1a", 0.9112, 0.2688, 0.4844], ["Si", "1a", 0.092, 0.6381, 0.2512], ["Si", "1a", 0.0998, 0.9005, 0.7291], ["Si", "1a", 0.2813, 0.316, 0.1203], ["Si", "1a", 0.2917, 0.4474, 0.8629], ["Si", "1a", 0.4733, 0.8647, 0.2696], ["Si", "1a", 0.4804, 0.151, 0.7097], ["Si", "1a", 0.6568, 0.5675, 0.1193], ["Si", "1a", 0.6676, 0.6975, 0.8622], ["Si", "1a", 0.8533, 0.1107, 0.2515], ["Si", "1a", 0.8602, 0.3809, 0.7306], ["O", "1a", 0.091, 0.8928, 0.5996], ["O", "1a", 0.0913, 0.5083, 0.3804], ["O", "1a", 0.4345, 0.7938, 0.4035], ["O", "1a", 0.4343, 0.2217, 0.5737], ["O", "1a", 0.775, 0.1112, 0.3797], ["O", "1a", 0.7777, 0.5247, 0.6017], ["N", "1a", 0.0171, 0.532, 0.1528], ["N", "1a", 0.0267, 0.6979, 0.8271], ["N", "1a", 0.2104, 0.1022, 0.2149], ["N", "1a", 0.2241, 0.3403, 0.7592], ["N", "1a", 0.2614, 0.2997, 0.9897], ["N", "1a", 0.419, 0.6869, 0.2119], ["N", "1a", 0.4397, 0.9093, 0.7579], ["N", "1a", 0.5575, 0.7187, 0.9885], ["N", "1a", 0.6349, 0.481, 0.8286], ["N", "1a", 0.6251, 0.3173, 0.1519], ["N", "1a", 0.8176, 0.8844, 0.2308], ["N", "1a", 0.8315, 0.1348, 0.7405]], "relaxed_in": "r²SCAN", "starting_structure": "a calculated one from the Materials Project"}, "ground_state": {"method": "r²SCAN", "program": "our DFT code", "energy_above_hull_meV_per_atom": 4, "magnetic_order": "none"}, "notes_on_the_results": {"notes": ["The highest energy at which Ba 5p holds most of the states is −11.46 eV, and the next band begins 1.85 eV above that."]}, "run_times": {"this_property": ["Our DFT code, r²SCAN single point with density of states, 2 runs (32 atoms, 72 k-points, 540-point k-mesh for the density of states): 3.0 to 3.8 min each on 16 vCPUs (AMD EPYC).", "Of these, the runs added for the analysis of the shells (methods run: r²SCAN) used 61 vCPU-minutes.", "Of these, the runs added for the analysis of the band edges (methods run: r²SCAN) used 47 vCPU-minutes.", "A calculation may also rest on runs that weren't added for it."]}}